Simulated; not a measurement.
{"formula": "Ag3SF", "space_group": "C2/m", "property": "relaxed structure and formation energy", "method": {"name": "r²SCAN", "program": "dft", "known_error": "On compounds other than oxides and halides in our tests, it missed measured formation enthalpies by 0.06 eV per atom and volumes by 1.6% on average. Its competing phases and elements may have used any of our builds. Put on one zero, their energies agreed within 0.13 meV per atom in nine of ten, but about one magnetic run in fifty ended in another state."}, "notes": ["A learned potential took the relaxation's first steps, and DFT finished it. No distortion of lower symmetry was looked for, except any that an order of spins or orbitals brings, so the crystal may be unstable against one.", "The hull is built from a list of measured and predicted phases of these elements, in the same method. Most of those were relaxed by a learned potential and then loosely by DFT, which in a few left the potential's cell as it was.", "In our tests the cohesive energies of 22 transition metals missed by 0.4 eV per atom on average, and a compound carries its elements' errors in proportion.", "A label such as Ag1 counts that element's sites, in the structure's order.", "The formation energy is relative to fcc Ag, orthorhombic S₈ and F₂ molecules.", "r²SCAN puts Cu's and Ag's filled d levels too high, so such a compound's gap is typically 0.6 to 1.1 eV too narrow, and can close."], "caution": "Some of these results are doubtful; see the notes after them.", "values": {"formation_energy_eV_per_atom": -0.547, "energy_above_hull_meV_per_atom": 10, "cohesive_energy_eV_per_atom": 3.04, "band_gap_eV": 0.08, "gap_is_direct": false, "least_direct_gap_eV": 0.15, "density_g_per_cm3": 7.21, "volume_Å3_per_atom": 17.26, "magnetic_order": "none", "dimensions_of_bonding": 3, "is_polar": false, "nearest_neighbours_Å": {"Ag–F": 2.18, "Ag–S": 2.42}, "neighbours": {"Ag1": "2 S at 2.48 Å, 1 F at 2.62 Å and 7 Ag at 2.99 to 3.17 Å [2 more F at 3.09 to 3.17 Å]", "Ag2": "1 F at 2.18 Å, 3 S (1 at 2.42 and 2 at 3.14 Å) and 4 Ag (1 at 2.95 and 3 at 3.05 Å) [2 more F at 3.09 Å]", "Ag3": "2 F at 2.56 Å, 3 S (1 at 2.56, 1 at 2.60 and 1 at 2.91 Å) and 6 Ag at 2.86 to 3.17 Å", "S": "8 Ag at 2.42 to 3.14 Å", "F": "4 Ag (1 at 2.18, 2 at 2.56 and 1 at 2.62 Å)"}, "lowest_mixture_of_other_formulas": [{"formula": "Ag2S", "space_group": "Cmcm", "share_of_atoms": 0.4, "formation_energy_eV_per_atom": -0.125, "structure_is_from": "the Materials Project"}, {"formula": "Ag3SF2", "space_group": "Immm", "share_of_atoms": 0.4, "formation_energy_eV_per_atom": -0.845, "structure_is_from": "Alexandria"}, {"formula": "Ag2F", "space_group": "P-3m1", "share_of_atoms": 0.2, "formation_energy_eV_per_atom": -0.847, "structure_is_from": "the Materials Project"}], "energy_above_that_mixture_meV_per_atom": 10}, "structure": {"cell": {"a": 15.424, "b": 4.608, "c": 5.052, "beta": 106.02}, "sites": [["Ag", "4i", 0.0563, 0, 0.3018], ["Ag", "4i", 0.2459, 0, 0.6946], ["Ag", "4i", 0.4236, 0, 0.1089], ["S", "4i", 0.3875, 0, 0.5741], ["F", "4i", 0.1509, 0, 0.9446]], "relaxed_in": "r²SCAN", "before_relaxation": {"source": "a calculated one from the Alexandria database", "space_group": "C2/m", "cell": {"a": 15.837, "b": 4.676, "c": 5.099, "beta": 104.35}, "sites": [["Ag", "4i", 0.0597, 0, 0.3005], ["Ag", "4i", 0.251, 0, 0.6942], ["Ag", "4i", 0.4252, 0, 0.1146], ["S", "4i", 0.3911, 0, 0.5847], ["F", "4i", 0.1518, 0, 0.9255]]}}, "notes_on_the_results": {"notes": ["With a gap as narrow as this crystal's, r²SCAN can put the wrong valley lowest, as it does in Ge.", "Through its 2 S and 1 F, Ag1 shares edges with 3 Ag, and corners with 11 Ag (Ag–S/F–Ag 69 to 172°). Through its 3 S and 1 F, Ag2 shares edges with 5 Ag, and corners with 14 Ag (Ag–S/F–Ag 72 to 172°). Through its 3 S and 2 F, Ag3 shares edges with 6 Ag, and corners with 15 Ag (Ag–S/F–Ag 69 to 156°).", "Another structure of this formula, one from Alexandria in space group P2_1/c, lies 4 meV per atom below the crystal, which counts as a tie, and has nearly the same volume.", "No moments survive from a start with parallel spins.", "The band gap is indirect, from a point near k = (0.06, 0, −0.2) to Γ. At their nearest, the two edges' k-points lie 0.26 Å⁻¹ apart. The least direct gap lies at Γ. Here k is in the reciprocal axes of the conventional cell."]}, "run_times": {"relaxation_and_ground_state": ["The learned potential PET-MAD, first guess at the structure, which DFT may not use (10 atoms): 16 s on 4 vCPUs (AMD EPYC).", "r²SCAN single point, 5 runs (10 atoms): from 7 s (72 k-points, light settings) to 19 s (256 k-points) on 4 vCPUs (AMD EPYC), summing to 68 s.", "r²SCAN relaxation (10 atoms, 120 k-points, 8 steps): 11 s on 16 vCPUs (AMD EPYC).", "r²SCAN single point with band energies (10 atoms, 144 k-points, bands at 217 k-points): 14 s on 16 vCPUs (AMD EPYC).", "r²SCAN single point with band energies, 2 runs (10 atoms, 144 k-points): 11 s (bands at 16 k-points) and 11 s (bands at 10 k-points) on 4 vCPUs (AMD EPYC).", "Together these used 14 vCPU-minutes."]}}